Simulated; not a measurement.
{"formula": "NiRhPtGe", "space_group": "Fmmm", "property": "orbital make-up of the electronic states", "method": {"name": "r²SCAN, with Löwdin's projections of the states", "program": "our DFT code", "known_error": "In our tests on 61 crystals, our DFT code and VASP agreed within 0.05 eV on a centre and 1 point on a share nine times in ten, but another choice of orbitals often changes a share by 10 to 60% of itself, and typically moves a centre by 0.1 eV, or by 0.3 for an early metal's d and 0.7 for a metal's p."}, "notes": ["Our DFT code projects the states on free atoms' orbitals, made orthogonal by Löwdin's method, and our own script averages over energy, so counts and shares are approximate.", "A shell's centre is the mean energy of the middle 80% of its filled states, over all its element's atoms, and its marks are the means around their 10% and 90% points. Its count includes its share of the bonds, so a formally empty shell has one too.", "Energies are from the Fermi level, and states are counted down to −12 eV, or −17 for Ge 4s and Ge 4p. A shell may have gaps between its marks, so its centre is a mean and needn't be a level. Weight in a distant band can pull a mark far out, and the centre too.", "Densities of states are of both spins, and are converged to about 5%, except beside narrow peaks and in dips. Those at the Fermi level are averaged over about 0.1 eV, so beside a steep edge they take in its tail.", "The rest of the states lies in shells that aren't named, such as most elements' outer s, or in no orbital, as between the atoms. Most metals' empty p shells aren't projected on, so their neighbours' counts and shares take in part of that weight.", "These states are calculated without spin–orbit coupling, which would split Pt 5d.", "The remaining notes are on the crystal's structure and ground state.", "r²SCAN can give a metal moments that are too large, or that the real one lacks, and can choose the wrong order."], "values": {"filled_shells": {"Ni 3d": {"electrons_per_atom": 8.8, "centre_eV": -1.92, "lower_mark_eV": -4.1, "upper_mark_eV": -0.7}, "Rh 4d": {"electrons_per_atom": 8.4, "centre_eV": -2.75, "lower_mark_eV": -5.5, "upper_mark_eV": -0.7}, "Pt 5d": {"electrons_per_atom": 9.0, "centre_eV": -3.78, "lower_mark_eV": -5.9, "upper_mark_eV": -1.2}, "Ge 4s": {"electrons_per_atom": 1.4, "centre_eV": -9.61, "lower_mark_eV": -11.5, "upper_mark_eV": -2.3}, "Ge 4p": {"electrons_per_atom": 2.7, "centre_eV": -5.02, "lower_mark_eV": -7.2, "upper_mark_eV": -2.0}}, "states_at_the_fermi_level_per_eV_per_atom": 0.47, "mean_states_per_eV_per_atom_in_ranges_from_the_fermi_level": {"−1.5 to 0 eV": 1.27, "−0.3 to 0 eV": 0.69, "0 to 0.3 eV": 0.45, "0 to 1.5 eV": 0.44}, "shares_at_the_fermi_level_percent": {"Ni 3d": 40, "Rh 4d": 34, "Pt 5d": 16, "Ge 4p": 4, "Ge 4s": 3, "the rest": 4}, "states_at_the_fermi_level_per_eV_per_atom_of_its_element": {"Ni 3d": 0.75, "Rh 4d": 0.64, "Pt 5d": 0.29, "Ge 4s": 0.048, "Ge 4p": 0.072}}, "structure": {"cell": {"a": 7.115, "b": 7.702, "c": 7.834}, "sites": [["Ni", "8i", 0, 0, 0.2093], ["Rh", "8g", 0.2993, 0, 0], ["Pt", "8f", 0.25, 0.25, 0.25], ["Ge", "8h", 0, 0.2332, 0]], "relaxed_in": "r²SCAN", "starting_structure": "a calculated one, made by putting other elements into a structure from the Materials Project or the Crystallography Open Database and relaxing it with the learned potential PET-OMat"}, "ground_state": {"method": "r²SCAN", "program": "our DFT code", "energy_above_hull_meV_per_atom": 55, "magnetic_order": "ferromagnetic"}, "notes_on_the_results": {"notes": ["Within 1.5 eV of the Fermi level the density of states, per eV and atom and averaged over about 0.1 eV, is highest (2.03) at −1.30 eV. Within 1.5 eV of the Fermi level it is lowest (0.26) at +0.80 eV."]}, "run_times": {"this_property": ["Our DFT code, r²SCAN single point with density of states (8 atoms, 9×9×9 k-mesh, 17×17×17 k-mesh for the density of states, spin-polarised): 71 s on 16 vCPUs (AMD EPYC)."]}}